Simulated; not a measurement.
{"formula": "ScTa2Al4", "space_group": "I4/mmm", "property": "core-level binding energy in X-ray photoemission", "of": {"line": "Ta 4f7/2"}, "method": {"name": "HSE06 without the valence electrons' spin–orbit coupling, with a core electron lifted to the Fermi level on one atom in a supercell of 28 atoms, and the valence electrons relaxed (ΔSCF)", "program": "dft", "known_error": "In our tests without moments, this calculation in HSE06 put 15 measured lines of elements past Ti too low by 0.4 to 2.8 eV, so only differences between one element's crystals should be set against measurements."}, "notes": ["By the DFT code's own estimate, its PAW data for the atom with the hole could move these energies by up to 0.25 eV.", "The energies are the calculation's own, with no measured line to set their scale. In the supercell, the DFT code's search for a lower state of the electrons was off. Satellites, vibrations and surfaces are left out."], "values": {"binding_energy_from_the_fermi_level_eV": 21.84, "counted_from": "the Fermi level"}, "structure": {"cell": {"a": 6.749, "c": 5.422}, "sites": [["Sc", "2a", 0, 0, 0], ["Ta", "4d", 0, 0.5, 0.25], ["Al", "8h", 0.3033, 0.3033, 0]], "relaxed_in": "r²SCAN", "starting_structure": "a calculated one from the Alexandria database"}, "ground_state": {"method": "r²SCAN", "program": "dft", "energy_above_hull_meV_per_atom": 25, "magnetic_order": "none"}, "notes_on_the_results": {"notes": ["The same calculation in plain r²SCAN gives 22.46 eV. Part of that difference is the core's own, and alike in all of the element's crystals."]}, "run_times": {"this_property": ["HSE06 single point (7 atoms, 300 k-points): 16 s on 16 vCPUs (AMD EPYC).", "HSE06 ΔSCF core-level binding energy from a ground state and a spin-polarised core-hole run (28 atoms, 75 k-points): 15 min on 16 vCPUs (AMD EPYC).", "r²SCAN single point (7 atoms, 300 k-points): 5 s on 4 vCPUs (AMD EPYC).", "r²SCAN ΔSCF core-level binding energy from a ground state and a spin-polarised core-hole run (28 atoms, 75 k-points): 38 s on 16 vCPUs (AMD EPYC).", "Together these used 4.3 vCPU-hours."]}}